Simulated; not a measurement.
{"formula": "Ac2SeSF2", "space_group": "P-3m1", "property": "spin–orbit splittings at the band edges", "method": {"name": "r²SCAN with spin–orbit coupling", "program": "dft", "known_error": "In our tests on 11 semiconductors with no atom heavier than tellurium, r²SCAN's split-off energies were typically 5% under the measured ones (in Carrier and Wei, arXiv:cond-mat/0403409), while its gaps are usually too narrow, and its spin splittings have had only one test against measurement (Sakano et al., arXiv:1205.3005)."}, "notes": ["The bands, and so the gap, were made self-consistent with spin–orbit coupling, with no atom moved.", "The crystal has an inversion, which with time reversal keeps every level twofold, so no band's spins are split.", "The remaining notes are on the crystal's structure and ground state.", "The gap in r²SCAN is typically 20 to 30% too narrow, by our tests.", "With spin–orbit coupling a gap in r²SCAN is usually too narrow, so it needn't be nearer the real one than the gap without."], "structure": {"cell": {"a": 4.35, "c": 8.2}, "sites": [["Ac", "2d", "1/3", "2/3", 0.2587], ["Se", "1a", 0, 0, 0], ["S", "1b", 0, 0, 0.5], ["F", "2d", "1/3", "2/3", 0.7389]], "relaxed_in": "r²SCAN", "starting_structure": "a calculated one from the Alexandria database"}, "values": {"r²SCAN_gap_without_the_coupling_eV": 2.7, "r²SCAN_gap_with_the_coupling_eV": 2.57, "valence_top_at": "Γ", "conduction_bottom_at": "Γ", "valence_split_off_energy_eV": 0.5, "valence_spin_splitting_meV": 0, "valence_spin_splitting_coefficient_α_eV_Å": 0, "conduction_spin_splitting_meV": 0, "conduction_spin_splitting_coefficient_α_eV_Å": 0}, "ground_state": {"method": "r²SCAN", "program": "dft", "energy_above_hull_meV_per_atom": 7, "magnetic_order": "none"}, "notes_on_the_results": {"notes": ["Without the coupling, the valence edge at Γ has three levels within 57 meV. With it, the second pair of levels there lies 33 meV lower than the first, and the third 516 meV lower. That fits one threefold level which the crystal field has split, with a split-off energy of 497 meV, though the levels' orbitals weren't examined.", "Without the coupling, the conduction edge isn't a threefold level that lies clear of the other bands, so it gets no split-off energy."]}, "run_times": {"this_property": ["r²SCAN+SOC single point with band energies (6 atoms, 81 k-points, with a search for the band edges over many further k-points): 21 s on 16 vCPUs (AMD EPYC)."]}}